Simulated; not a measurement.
{"formula": "WO3", "space_group": "P6_3/mcm", "property": "Seebeck coefficient against doping and temperature", "of": {"carriers": "electrons"}, "method": {"name": "Boltzmann equation at a constant relaxation time, on r²SCAN's bands with spin–orbit coupling", "program": "The DFT code and BoltzTraP2 26.3.1", "known_error": "In our only tests with gaps over 1 eV in r²SCAN, on three oxides and TiCoSb, whose gaps reach 2.2 eV, it fell short of all 14 measured coefficients, typically by a third."}, "notes": ["BoltzTraP2 interpolated the bands from 109 k-points that symmetry leaves distinct, and misses further points near the edges by about 1 meV.", "Each mass is that of one parabolic band with as many electrons and the same conductivity or Seebeck coefficient.", "The values without an axis are for grains of all orientations side by side.", "While one sign of carrier conducts, the coefficient depends on how the relaxation time changes with energy, and not on its length. The second set of values has scattering in proportion to the density of states, which in doped crystals missed measurements by more, nearly always falling short, and sometimes had the wrong sign.", "Doping only moves the Fermi level in the static crystal's bands, which is crude at 10²¹ per cm³. Phonon drag and polarons are left out, and whether the crystal can be so doped or so heated isn't calculated.", "The remaining notes are on the crystal's structure and ground state.", "The gap in r²SCAN is typically 20 to 30% too narrow, by our tests."], "caution": "Some of these results are doubtful; see the notes after them.", "structure": {"cell": {"a": 7.453, "c": 7.498}, "sites": [["W", "6g", 0.464, 0, 0.25], ["O", "6f", 0.5, 0, 0], ["O", "12j", 0.2076, 0.7841, 0.25]], "relaxed_in": "r²SCAN", "starting_structure": "a calculated one from the Materials Project"}, "values": {"net_doping_per_cm3": [1e+18, 1e+19, 1e+20, 1e+21], "seebeck_coefficient_microvolt_per_K": {"300 K": [-393, -207, -94, -32], "600 K": [-530, -338, -184, -63], "900 K": [-617, -421, -242, -88]}, "seebeck_coefficient_with_scattering_by_density_of_states_microvolt_per_K": {"300 K": [-326, -143, -19, -29], "600 K": [-426, -233, -77, -50], "900 K": [-502, -306, -137, -66]}, "seebeck_coefficient_by_axis_microvolt_per_K": {"a": {"300 K": [-380, -193, -80, -31], "600 K": [-510, -319, -173, -60], "900 K": [-603, -408, -234, -86]}, "c": {"300 K": [-400, -215, -99, -33], "600 K": [-539, -346, -188, -63], "900 K": [-623, -427, -245, -89]}}, "conductivity_over_relaxation_time_1e18_per_ohm_m_s": {"300 K": [0.07, 0.68, 5.8, 49], "600 K": [0.061, 0.6, 5.5, 48], "900 K": [0.055, 0.55, 5.3, 47]}, "conductivity_over_relaxation_time_by_axis_1e18_per_ohm_m_s": {"a": {"300 K": [0.038, 0.36, 2.5, 20], "600 K": [0.029, 0.28, 2.4, 20], "900 K": [0.024, 0.24, 2.2, 19]}, "c": {"300 K": [0.13, 1.3, 12, 110], "600 K": [0.12, 1.2, 12, 100], "900 K": [0.12, 1.2, 11, 100]}}, "undoped_seebeck_coefficient_microvolt_per_K": {"900 K": -536}, "undoped_seebeck_coefficient_with_scattering_by_density_of_states_microvolt_per_K": {"900 K": -803}, "undoped_seebeck_coefficient_by_axis_microvolt_per_K": {"a": {"900 K": -319}, "c": {"900 K": -647}}, "undoped_conductivity_over_relaxation_time_1e18_per_ohm_m_s": {"900 K": 0.0015}, "undoped_conductivity_over_relaxation_time_by_axis_1e18_per_ohm_m_s": {"a": {"900 K": 0.00075}, "c": {"900 K": 0.0029}}, "undoped_carriers_of_each_sign_per_cm3": {"900 K": 2.1e+16}, "fermi_level_above_the_conduction_band_bottom_eV": {"300 K": [-0.05, 0.02, 0.14, 0.38], "600 K": [-0.17, -0.05, 0.11, 0.38], "900 K": [-0.32, -0.14, 0.06, 0.37]}, "conductivity_mass_in_electron_masses": {"300 K": [0.4, 0.41, 0.49, 0.58], "600 K": [0.46, 0.47, 0.51, 0.59], "900 K": [0.51, 0.51, 0.53, 0.6]}, "seebeck_mass_in_electron_masses": {"300 K": [0.46, 0.47, 0.72, 1.1], "600 K": [0.66, 0.69, 0.89, 1.1], "900 K": [0.87, 0.88, 0.98, 1.0]}, "highest_power_factor_over_relaxation_time_1e10_W_per_m_K2_s": {"300 K": 10, "600 K": 27, "900 K": 44}, "doping_at_that_power_factor_per_cm3": {"300 K": 4e+20, "600 K": 4e+20, "900 K": 4e+20}, "seebeck_coefficient_at_that_power_factor_microvolt_per_K": {"300 K": -74, "600 K": -116, "900 K": -142}, "with_a_coefficient_of_at_least_100_microvolt_per_K": {"highest_power_factor_over_relaxation_time_1e10_W_per_m_K2_s": {"300 K": 4.4}, "doping_at_that_power_factor_per_cm3": {"300 K": 7e+19}, "seebeck_coefficient_at_that_power_factor_microvolt_per_K": {"300 K": -100}}, "gap_of_these_bands_eV": 1.48}, "ground_state": {"method": "r²SCAN", "program": "dft", "energy_above_hull_meV_per_atom": 15, "magnetic_order": "none"}, "notes_on_the_results": {"notes": ["The bands have a gap of 1.48 eV, against a gap of 1.53 eV without spin–orbit coupling.", "Within 0.3 eV of their bottom, the conduction bands have minima at Γ (one valley) and at Γ (one valley, 0.24 eV higher).", "The undoped values hang on the gap, and the coefficient above all on the assumption that electrons and holes have the same relaxation time. At 900 K they hold only for a perfect crystal, since a real one's defects can outnumber so few carriers. At 900 K the coefficient can be tens of μV/K off, since the sums count no state over 18 kT from the Fermi level. At 300 and 600 K the gap is too wide for the sums to give them.", "The highest power factor is sought among the dopings of 10¹⁷ to 10²¹ per cm³ that give the coefficient the carriers' own sign, and leave the Fermi level within 0.5 eV of the gap. At 300 K its coefficient is under 100 μV/K in size, so the carriers' own conduction of heat would leave a poor thermoelectric.", "The remaining notes are on the crystal's structure and ground state.", "The crystal lies 15 meV per atom above another structure of this formula, a measured one (COD 2106293) in space group P-1."]}, "run_times": {"this_property": ["r²SCAN+SOC single point with band energies, 3 runs (24 atoms, 3×3×3 k-mesh): from 13 s (bands at 15 k-points) to 63 s (bands at 67 k-points) on 16 vCPUs, summing to 1.8 min.", "BoltzTraP2, band interpolation and Boltzmann transport (24 atoms, 16 bands, 109 irreducible k-points): 4 s on 4 vCPUs (AMD EPYC).", "BoltzTraP2, band interpolation and search for valleys (24 atoms, 16 bands, 109 irreducible k-points): 2 s on 4 vCPUs (AMD EPYC).", "Together these used 29 vCPU-minutes."]}}